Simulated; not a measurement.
{"formula": "HfMoCr4", "space_group": "F-43m", "property": "electric field gradients and quadrupole couplings", "method": {"name": "r²SCAN", "program": "dft", "known_error": "In our tests on 74 crystals, 83 quadrupole couplings of various elements lay typically 10% from the measured ones, and within 25% four times in five, though small ones can be far off."}, "notes": ["The gradients are for atoms at rest. Vzz is the tensor's principal value of largest size. A coupling is the size of eQVzz/h, for the isotope's tabulated quadrupole moment Q (Stone, IAEA, INDC(NDS)-0833, 2021).", "Spin–orbit coupling is left out, which can move the gradients at and beside Hf. In our tests it moved some heavy elements' by next to nothing, and Bi's in Bi₂Se₃ by over half.", "The remaining notes are on the crystal's structure and ground state.", "r²SCAN puts the magnetic metals Cr, Fe and Co too low in energy beside many of their compounds, so one that has been made can seem unstable, most of all where that element is among its competing phases."], "structure": {"cell": {"a": 6.908}, "sites": [["Hf", "4a", 0, 0, 0], ["Mo", "4c", 0.25, 0.25, 0.25], ["Cr", "16e", 0.6244, 0.6244, 0.6244]], "relaxed_in": "r²SCAN", "starting_structure": "a calculated one from the Alexandria database"}, "values": {"sites": {"Hf": {"Vzz_1e21_V_per_m2": 0.0}, "Mo": {"Vzz_1e21_V_per_m2": 0.0}, "Cr": {"Vzz_1e21_V_per_m2": -2.37, "asymmetry": 0.0, "Vzz_axis": "along ⟨111⟩", "isotope": "53Cr", "quadrupole_coupling_size_MHz": 8.58, "highest_NQR_line_MHz": 4.29}}}, "ground_state": {"method": "r²SCAN", "program": "dft", "energy_above_hull_meV_per_atom": 229, "magnetic_order": "none"}, "notes_on_the_results": {"notes": ["Among the atoms of Cr, Vzz lies along 4 different directions.", "By Löwdin's projections, Cr's d orbitals hold 5.22 electrons, and dxy + dx²−y² − (dxz + dyz)/2 − dz² is −0.06, with z along the axis of Vzz. These counts move charge from anions to cations, so they compare only between sites with like neighbours, and to about 0.03 electron. A positive imbalance makes Vzz more positive, but uneven p orbitals, which aren't counted, often outweigh it."]}, "run_times": {"this_property": ["r²SCAN single point with electric field gradients, 2 runs (6 atoms): 19 s (13×13×13 k-mesh) and 32 s (17×17×17 k-mesh) on 4 vCPUs (AMD EPYC).", "r²SCAN single point (6 atoms, 10×10×10 k-mesh): 12 s on 4 vCPUs (AMD EPYC).", "Together these used 4.2 vCPU-minutes."]}}